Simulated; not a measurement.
{"formula": "GeAsS", "space_group": "Pnna", "property": "spin–orbit splittings at the band edges", "method": {"name": "r²SCAN with spin–orbit coupling", "program": "dft", "known_error": "In our tests on 11 semiconductors with no atom heavier than tellurium, r²SCAN's split-off energies were typically 5% under the measured ones (in Carrier and Wei, arXiv:cond-mat/0403409), while its gaps are usually too narrow, and its spin splittings have had only one test against measurement (Sakano et al., arXiv:1205.3005)."}, "notes": ["The bands, and so the gap, were made self-consistent with spin–orbit coupling, with no atom moved.", "The crystal has an inversion, which with time reversal keeps every level twofold, so no band's spins are split.", "Coordinates of k are in the reciprocal axes of the conventional cell.", "The remaining notes are on the crystal's structure and ground state.", "The gap in r²SCAN+rVV10 is typically 20 to 30% too narrow, by our tests."], "structure": {"cell": {"a": 4.981, "b": 10.004, "c": 11.635}, "sites": [["Ge", "4c", 0.25, 0, 0.2373], ["Ge", "4d", 0.6909, 0.25, 0.25], ["As", "8e", 0.0814, 0.5897, 0.8751], ["S", "8e", 0.0743, 0.651, 0.3811]], "relaxed_in": "r²SCAN+rVV10", "starting_structure": "a guess, made by putting other elements into another crystal's structure, and relaxing or resizing it with learned potentials"}, "values": {"r²SCAN_gap_without_the_coupling_eV": 2.12, "r²SCAN_gap_with_the_coupling_eV": 2.11, "valence_top_at": "near k = (0.38, 0, 0)", "conduction_bottom_at": "near k = (0.26, 0.35, 0.5)", "valence_spin_splitting_meV": 0, "valence_spin_splitting_coefficient_α_eV_Å": 0, "conduction_spin_splitting_meV": 0, "conduction_spin_splitting_coefficient_α_eV_Å": 0}, "ground_state": {"method": "r²SCAN+rVV10", "program": "dft", "energy_above_hull_meV_per_atom": 0, "magnetic_order": "none"}, "notes_on_the_results": {"notes": ["Without the coupling, neither edge is a threefold level that lies clear of the other bands, so no split-off energy is given."]}, "run_times": {"this_property": ["r²SCAN single point (24 atoms, 16 k-points): 14 s on 4 vCPUs (AMD EPYC).", "r²SCAN single point (24 atoms, 72 k-points): 11 s on 16 vCPUs (AMD EPYC).", "r²SCAN single point with band energies, 3 runs (24 atoms, 16 k-points): from 9 s (bands at 20 k-points) to 19 s (bands at 53 k-points) on 16 vCPUs (AMD EPYC), summing to 42 s.", "r²SCAN single point with band energies (24 atoms, 16 k-points, bands at 10 k-points): 21 s on 4 vCPUs (AMD EPYC).", "r²SCAN+SOC single point with band energies (24 atoms, 16 k-points, with a search for the band edges over many further k-points): 30 s on 16 vCPUs (AMD EPYC).", "Together these used 24 vCPU-minutes."]}}